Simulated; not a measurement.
{"formula": "HgSe", "space_group": "P3_221", "property": "Seebeck coefficient against doping and temperature", "of": {"carriers": "holes"}, "method": {"name": "Boltzmann equation at a constant relaxation time, on r²SCAN's bands with spin–orbit coupling and without rVV10", "program": "The DFT code and BoltzTraP2 26.3.1", "known_error": "In our only tests with gaps over 1 eV in r²SCAN, on three oxides and TiCoSb, whose gaps reach 2.2 eV, it fell short of all 14 measured coefficients, typically by a third. Our checks add no k-points between the lines that a note describes, so a value can occasionally be off by several times what they show, above all where many bands cross near an edge, as in a supercell."}, "notes": ["Each mass is that of one parabolic band with as many holes and the same conductivity or Seebeck coefficient. Those are of the holes alone, and count the undoped crystal's own among them.", "The values without an axis are for grains of all orientations side by side.", "While one sign of carrier conducts, the coefficient depends on how the relaxation time changes with energy, and not on its length. The second set of values has scattering in proportion to the density of states, which in doped crystals missed measurements by more, nearly always falling short, and sometimes had the wrong sign.", "Doping only moves the Fermi level in the static crystal's bands, which is crude at 10²¹ per cm³. Phonon drag and polarons are left out, and whether the crystal can be so doped or so heated isn't calculated.", "The remaining notes are on the crystal's structure and ground state.", "Without spin–orbit coupling, a narrow gap in r²SCAN+rVV10 of a compound of Sb, Te, Hg or Tl can be too wide as well as too narrow."], "caution": "Some of these results are doubtful; see the notes after them.", "structure": {"cell": {"a": 4.299, "c": 9.793}, "sites": [["Hg", "3a", 0.3041, 0, "2/3"], ["Se", "3b", 0.4857, 0, "1/6"]], "relaxed_in": "r²SCAN+rVV10", "starting_structure": "a calculated one from the Materials Project"}, "values": {"net_doping_per_cm3": [1e+18, 1e+19, 1e+20, 1e+21], "seebeck_coefficient_microvolt_per_K": {"300 K": [627, 428, 232, 70], "600 K": [703, 505, 308, 126], "900 K": [513, 548, 353, 164]}, "seebeck_coefficient_with_scattering_by_density_of_states_microvolt_per_K": {"300 K": [601, 403, 208, 46], "600 K": [668, 471, 274, 96], "900 K": [-300, 479, 316, 129]}, "seebeck_coefficient_by_axis_microvolt_per_K": {"a": {"300 K": [625, 427, 231, 66], "600 K": [699, 500, 303, 121], "900 K": [582, 544, 349, 161]}, "c": {"300 K": [638, 440, 247, 95], "600 K": [731, 534, 337, 150], "900 K": [214, 565, 376, 179]}}, "conductivity_over_relaxation_time_1e18_per_ohm_m_s": {"300 K": [0.018, 0.18, 1.8, 18], "600 K": [0.018, 0.18, 1.8, 18], "900 K": [0.022, 0.18, 1.8, 17]}, "conductivity_over_relaxation_time_by_axis_1e18_per_ohm_m_s": {"a": {"300 K": [0.024, 0.24, 2.5, 24], "600 K": [0.024, 0.24, 2.4, 23], "900 K": [0.027, 0.23, 2.3, 22]}, "c": {"300 K": [0.0058, 0.058, 0.59, 7.6], "600 K": [0.007, 0.07, 0.71, 8.3], "900 K": [0.013, 0.078, 0.78, 8.4]}}, "undoped_seebeck_coefficient_microvolt_per_K": {"600 K": -477, "900 K": -343}, "undoped_seebeck_coefficient_with_scattering_by_density_of_states_microvolt_per_K": {"600 K": -882, "900 K": -603}, "undoped_seebeck_coefficient_by_axis_microvolt_per_K": {"a": {"600 K": -278, "900 K": -219}, "c": {"600 K": -790, "900 K": -541}}, "undoped_conductivity_over_relaxation_time_1e18_per_ohm_m_s": {"600 K": 0.0004, "900 K": 0.019}, "undoped_conductivity_over_relaxation_time_by_axis_1e18_per_ohm_m_s": {"a": {"600 K": 0.00036, "900 K": 0.018}, "c": {"600 K": 0.00046, "900 K": 0.022}}, "undoped_carriers_of_each_sign_per_cm3": {"600 K": 4900000000000000.0, "900 K": 2.3e+17}, "fermi_level_below_the_valence_band_top_eV": {"300 K": [-0.13, -0.07, 0.0, 0.13], "600 K": [-0.3, -0.18, -0.06, 0.11], "900 K": [-0.49, -0.32, -0.13, 0.09]}, "conductivity_mass_in_electron_masses": {"300 K": [1.5, 1.5, 1.5, 1.5], "600 K": [1.5, 1.5, 1.5, 1.6], "900 K": [1.6, 1.6, 1.6, 1.6]}, "seebeck_mass_in_electron_masses": {"300 K": [2.8, 2.8, 2.7, 2.4], "600 K": [2.5, 2.5, 2.5, 2.4], "900 K": [2.4, 2.4, 2.4, 2.3]}, "highest_power_factor_over_relaxation_time_1e10_W_per_m_K2_s": {"300 K": 12, "600 K": 29, "900 K": 47}, "doping_at_that_power_factor_per_cm3": {"300 K": 3e+20, "600 K": 7e+20, "900 K": 1e+21}, "seebeck_coefficient_at_that_power_factor_microvolt_per_K": {"300 K": 155, "600 K": 147, "900 K": 164}, "gap_of_these_bands_eV": 1.03}, "ground_state": {"method": "r²SCAN+rVV10", "program": "dft", "energy_above_hull_meV_per_atom": 0, "magnetic_order": "none"}, "notes_on_the_results": {"notes": ["The undoped crystal's own electrons and holes change the coefficient by 10 μV/K or more up to 10¹⁸ per cm³ at 900 K, and the second set's often at heavier doping and lower temperature too. Those values hang on the gap, and on giving electrons and holes the same relaxation time. r²SCAN usually makes a gap too narrow. HSE06 gives these bands a gap of 1.40 eV.", "The bands have a gap of 1.03 eV, against a gap of 1.05 eV without spin–orbit coupling.", "Within 0.3 eV of their top, the valence bands have maxima at Γ (one valley), at A (one valley, 0.04 eV lower), at Γ (one valley, with one spin, 0.12 eV lower) and at A (one valley, with one spin, 0.18 eV lower). Valleys with a barrier of under 15 meV between them count as one. Where the coupling parts the spins, a valley that is named for a point may lie beside it. Where two bands cross, the interpolation can make the crossing look like a valley.", "The sums count the calculated bands' states within 1.2 eV of the band edges, with BoltzTraP2's limit on the Fermi function's argument (fd._FD_XMAX) set to 60. For the second set, our script finds the mean squared velocity at each energy in bins of 0.005 meV, on up to eight randomly shifted k-meshes.", "BoltzTraP2 interpolated the bands from 435 k-points that symmetry leaves distinct, and misses further points near the edges by about 1 meV. The crystal's lattice planes lie up to 9.8 Å apart, so each k-point near a band edge was put on a line of 12 across the zone, at right angles to those planes. As a check, the sums were repeated with lines of half as many, and with a Fourier series that is smoother from one line to the next, each time with other random shifts. That changes the given tables of Seebeck coefficients and conductivities by 3% or less, with a coefficient's size taken as at least 86 μV/K and at most 500.", "The undoped values hang on the gap, and the coefficient above all on the assumption that electrons and holes have the same relaxation time. At 600 K they hold only for a perfect crystal, since a real one's defects can outnumber so few carriers. At 300 K so few carriers cross the gap that they aren't given.", "The highest power factor is sought among the dopings of 10¹⁷ to 10²¹ per cm³ that give the coefficient the carriers' own sign, and leave the Fermi level within 0.5 eV of the gap. At 900 K it is still rising at one of those limits."]}, "run_times": {"this_property": ["r²SCAN single point, 2 runs (6 atoms): 6 s (81 k-points) and 8 s (243 k-points) on 4 vCPUs.", "r²SCAN single point with band energies, 4 runs (6 atoms, 81 k-points): from 3 s (bands at 19 k-points) to 16 s (bands at 69 k-points) on 4 vCPUs, summing to 34 s.", "r²SCAN+SOC single point with band energies, 4 runs (6 atoms, 81 k-points): from 22 s (bands at 31 k-points) to 2.4 min (bands at 139 k-points) on 4 vCPUs, summing to 5.5 min.", "r²SCAN+SOC single point with band energies (6 atoms, 81 k-points, bands at 101 k-points): 23 s on 16 vCPUs (AMD EPYC).", "BoltzTraP2, band interpolation and Boltzmann transport, 3 runs (6 atoms, 12 bands): from 12 s (435 irreducible k-points) to 17 s (285 irreducible k-points) on 4 vCPUs (AMD EPYC), summing to 43 s.", "BoltzTraP2, band interpolation and search for valleys (6 atoms, 12 bands, 162 irreducible k-points): 3 s on 4 vCPUs (AMD EPYC).", "Together these used 34 vCPU-minutes."]}}